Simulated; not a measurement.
{"formula": "Y2BiWO8", "space_group": "Cmmm", "property": "plasma frequency and Fermi velocity", "method": {"name": "r²SCAN", "program": "The DFT code and BoltzTraP2 26.3.1", "known_error": "In our tests on 28 metals, its plasma frequencies missed the measured ones by 13% in the median and were mostly too high, most of all in the magnets Fe and FeSn, at 1.7 and 2.6 times the measured."}, "notes": ["BoltzTraP2 interpolated the bands from 539 irreducible k-points. The sums over the Fermi surface are at 300 K, without spin–orbit coupling. The plasma frequency is Drude's, unscreened. All electrons are taken to have one mean free path λ, which isn't calculated. Correlations that make electrons heavier are left out."], "caution": "Some of these results are doubtful; see the notes after them.", "values": {"plasma_frequency_eV": 2.45, "rms_fermi_velocity_1e5_m_per_s": 4.46, "resistivity_times_mean_free_path_1e-16_ohm_m2": 40.2, "lowest_plasma_frequency_eV": 0.17, "highest_plasma_frequency_eV": 3.56, "resistivity_times_mean_free_path_along_best_axis_1e-16_ohm_m2": 19.7, "resistivity_times_mean_free_path_along_worst_axis_1e-16_ohm_m2": null}, "structure": {"cell": {"a": 6.952, "b": 7.158, "c": 6.751}, "sites": [["Y", "4k", 0, 0, 0.2575], ["Bi", "2b", 0.5, 0, 0], ["W", "2c", 0.5, 0, 0.5], ["O", "4g", 0.1944, 0, 0], ["O", "4h", 0.2252, 0, 0.5], ["O", "8n", 0, 0.3185, 0.2854]], "relaxed_in": "r²SCAN", "starting_structure": "a calculated one from the Alexandria database"}, "ground_state": {"method": "r²SCAN", "program": "dft", "energy_above_hull_meV_per_atom": 131, "magnetic_order": "none"}, "notes_on_the_results": {"notes": ["The plasma frequency is 3.56 eV along c, 2.31 along a and 0.17 along b, with a root mean square of 2.45. On their own k-mesh, these sums have 0.16 states per eV and atom at the Fermi level.", "The resistivity times λ is 19.7 × 10⁻¹⁶ Ω m² along c, 42.1 along a and 8100 along b, with a harmonic mean of 40.2. A product of over 999 isn't given as a value, since it is only rough, and the k-mesh's noise can make it far too low.", "A plasma frequency under 0.2 eV may be mostly the k-mesh's noise.", "The remaining notes are on the crystal's structure and ground state.", "The ground state's Fermi level lies about 0.9 eV below a gap of about 1.2 eV, with 1 hole between them for every 12 atoms."]}, "run_times": {"this_property": ["r²SCAN single point with band energies, 5 runs (12 atoms, 256 k-points): from 6 s (bands at 214 k-points) to 13 s (bands at 320 k-points) on 16 vCPUs (AMD EPYC), summing to 52 s.", "BoltzTraP2, band interpolation and Boltzmann transport, 3 runs (12 atoms, 1 band): from 2 s (93 irreducible k-points) to 3 s (539 irreducible k-points) on 4 vCPUs (AMD EPYC), summing to 7 s.", "Together these used 14 vCPU-minutes."]}}